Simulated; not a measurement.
{"formula": "MnAl5", "space_group": "Pmma", "property": "magnetic ground state among collinear orders", "method": {"name": "r²SCAN", "program": "dft", "known_error": "On metals of V to Ni other than oxides and halides in our tests, it told rightly whether a magnet has a net moment or is an antiferromagnet in 82 of 96, made strong magnets' net moments 14% too large on average, and gave moments to 13 of 22 that have no magnetic order. Its competing phases and elements may have used any of our builds. Put on one zero, their energies agreed within 0.13 meV per atom in nine of ten, but about one magnetic run in fifty ended in another state."}, "notes": ["The moments are spins alone, and a site's is that within a sphere whose radius is about 0.4 of its atom's shortest bond.", "A label such as Al1 counts that element's sites, in the structure's order.", "Plain r²SCAN's moments in the antiferromagnetic metals that we tested were about right where the measured ones are large, but 1 to 2 μB too high where those are about 2 μB or less. Plain r²SCAN also gives moments, small or large, to many metals that have no magnetic order."], "caution": "Some of these results are doubtful; see the notes after them.", "values": {"magnetic_order": "antiferromagnetic", "kind_of_order_is_decided_in_this_method": true, "net_moment_μB_per_formula_unit": 0.0, "site_moments_μB": {"Mn": [2.63, -2.63], "Al1": [0.04, -0.04, 0.0], "Al4": [0.05, -0.05, 0.02, -0.02]}, "list_of_orders": [{"order": "parallel spins", "energy_meV_per_magnetic_atom": 0}, {"order": "the ground state's order (spins opposed in none of the Mn–Mn pairs at 2.86 Å, half at 5.08 Å, half at 6.41 Å and none at 7.36 Å)", "energy_meV_per_magnetic_atom": 8.9}, {"order": "spins opposed in none of the Mn–Mn pairs at 2.86 Å, none at 5.08 Å, all at 6.41 Å and all at 7.36 Å", "energy_meV_per_magnetic_atom": 19.4}, {"order": "spins opposed in half of the Mn–Mn pairs at 2.86 Å, none at 5.08 Å, all at 6.41 Å and all at 7.36 Å", "energy_meV_per_magnetic_atom": 26}, {"order": "spins opposed in all of the Mn–Mn pairs at 2.86 Å, half at 5.08 Å, half at 6.41 Å and none at 7.36 Å", "energy_meV_per_magnetic_atom": 93}]}, "structure": {"cell": {"a": 8.575, "b": 2.938, "c": 7.29}, "sites": [["Mn", "2e", 0.25, 0, 0.1801], ["Al", "2a", 0, 0, 0], ["Al", "2e", 0.25, 0, 0.5402], ["Al", "2f", 0.25, 0.5, 0.8737], ["Al", "4j", 0.0311, 0.5, 0.3221]], "relaxed_in": "r²SCAN", "starting_structure": "a calculated one from the Alexandria database"}, "ground_state": {"method": "r²SCAN", "program": "dft", "energy_above_hull_meV_per_atom": 86}, "notes_on_the_results": {"notes": ["By their coarse meshes of k-points, the list's energies can be several meV off.", "Spins are parallel out to 2.94 Å, and opposed in half of the Mn–Mn pairs at 5.03 Å and in half at 5.82 Å. The spins form (100) layers 4.3 Å apart, two up and two down.", "This is the lowest state found from 25 collinear starts. The list's distances and energies, per Mn, are from rougher runs with fewer k-points, on the structure relaxed from parallel spins. With the two compared states relaxed and with the full k-points, this state lies 4.6 meV per Mn below parallel spins. The list leaves out further states, from +28 up.", "In its magnetic order, a distortion shifts atoms by up to 0.01 Å, which is averaged out in the structure that is given."]}}